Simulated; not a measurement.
{"formula": "ZnIn2SnF6", "space_group": "R-3", "property": "Bader charges", "method": {"name": "r²SCAN, with Bader's analysis of the density", "program": "our DFT code", "known_error": "In our tests on over 100 crystals, our DFT code's and VASP's mean charges of an element differed by 0.01 e in the median, and by about 0.3 e at most, in perchlorates, where our DFT code's match a calculation with all the electrons."}, "notes": ["A Bader charge is not an oxidation state: in a salt it's usually smaller, and in an alloy it also counts how the atoms share the space.", "Our own script averages the atoms' charges, and gives any maximum of the density on a bond between two like atoms of a non-metal or metalloid to those atoms.", "The values leave out spin–orbit coupling.", "The remaining notes are on the crystal's structure and ground state.", "The gap of a halide in r²SCAN is typically 25 to 35% too narrow, by our tests."], "values": {"mean_charges_e": {"Zn": 1.5, "In": 0.99, "Sn": 1.4, "F": -0.81}, "mean_basin_volumes_Å3": {"Zn": 8.8, "In": 24.6, "Sn": 21.2, "F": 13.5}}, "structure": {"cell": {"a": 6.589, "c": 12.777}, "sites": [["Zn", "3a", 0, 0, 0], ["In", "6c", 0, 0, 0.2426], ["Sn", "3b", 0, 0, 0.5], ["F", "18f", 0.0506, 0.2561, 0.1046]], "relaxed_in": "r²SCAN", "starting_structure": "a calculated one from the Alexandria database"}, "ground_state": {"method": "r²SCAN", "program": "our DFT code", "energy_above_hull_meV_per_atom": 113, "magnetic_order": "none"}, "run_times": {"this_property": ["Our DFT code, r²SCAN single point with Bader charges (10 atoms, 7×7×7 k-mesh): 16 s on 4 vCPUs (AMD EPYC)."]}}